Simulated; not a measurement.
{"formula": "SnF4", "space_group": "I4/mmm", "property": "relaxed structure and ground state", "method": {"name": "B3LYP", "program": "dft", "in_general": "The crystal is relaxed with density functional theory in a plane-wave PAW code, using B3LYP, a hybrid functional that was fitted to molecules, with a fifth of exact exchange, with spin. DFT starts from a learned potential's guess (PET-MAD or PET-OMat) where that lies near the starting structure, and from the starting structure too where the guess goes far. A few collinear magnetic orders are tried wherever a moment survives, and the relaxation keeps the starting symmetry unless such an order lowers it. All this is at 0 K, for perfectly ordered crystals, without zero-point energy, spin–orbit coupling, a Hubbard U or long-range dispersion forces. Here r²SCAN relaxes each crystal first and searches its magnetic orders. B3LYP then relaxes it again on a coarser k-mesh, and its energy is corrected to the usual mesh by the change that r²SCAN shows between the two. In HSE06, where we tested it, that leaves an error of about 2 meV per atom in an insulator, and up to 20 in a metal. Where both functionals give a crystal no moments and a gap of over 0.15 eV, and r²SCAN shows that the coarser mesh displaces its structure, that is corrected in the same way."}, "values": {"volume_Å3_per_atom": 14.46, "density_g_per_cm3": 4.47, "formation_energy_eV_per_atom": -2.492, "band_gap_eV": 5.71, "least_direct_gap_eV": 5.97, "magnetic_order": "none"}, "structure": {"cell": {"a": 4.122, "c": 8.511}, "sites": [["Sn", "2a", 0, 0, 0], ["F", "4c", 0, 0.5, 0], ["F", "4e", 0, 0, 0.2217]], "relaxed_in": "B3LYP", "starting_structure": "a measured one from the Crystallography Open Database", "before_relaxation": {"space_group": "I4/mmm", "cell": {"a": 4.05, "c": 7.93}, "sites": [["Sn", "2a", 0, 0, 0], ["F", "4c", 0, 0.5, 0], ["F", "4e", 0, 0, 0.237]]}}, "measured": ["Measured at an unlisted temperature: a = 4.050 Å and c = 7.930 Å (Naturwissenschaften 49, 254, 1962; COD 1528582). The relaxed volume is 11.2% larger. In the measured cell, the relaxed fractional coordinates put every atom within 0.13 Å of its measured place."], "notes_on_the_results": {"notes": ["Relaxed SnF₄: space group I4/mmm, 5 atoms in the primitive cell, 14.46 Å³ per atom, 4.47 g/cm³", "Neighbours: Sn has 6 F (2 at 1.89 and 4 at 2.06 Å) [SnF₆ octahedron]. F1 has 2 Sn at 2.06 Å (180° apart). F2 has 1 Sn at 1.89 Å.", "The strongest bonds, judged by their lengths, form layers, and the shortest contact between those is F–F at 2.95 Å.", "Formation energy: −2.492 eV per atom, from grey Sn (space group Fd-3m) and F₂ molecules.", "Magnetism: no moments.", "r²SCAN had relaxed the crystal to 13.08 Å³ per atom.", "Band gap (B3LYP): 5.71 eV, indirect, from the zone-boundary point k = (0.5, 0.5, 0) to Γ. The least direct gap is 5.97 eV, at Γ. On this structure r²SCAN's gap is 4.13 eV, and its least direct gap is 4.39 eV. Here k is in the reciprocal axes of the conventional cell."]}, "run_times": {"this_calculation": ["r²SCAN single point, 3 runs (5 atoms): from 2 s (75 k-points) to 5 s (128 k-points, spin-polarised) on 4 vCPUs, summing to 10 s.", "r²SCAN relaxation, 2 runs (5 atoms): 5 s (600 k-points, 2 steps) and 14 s (128 k-points, 7 steps) on 4 vCPUs.", "B3LYP relaxation, 2 runs (5 atoms, 75 k-points): 6 s (2 steps) and 16 s (8 steps) on 16 vCPUs (AMD EPYC).", "r²SCAN single point with band energies, 2 runs (5 atoms, 128 k-points): 4 s (bands at 90 k-points) and 5 s (bands at 7 k-points) on 4 vCPUs.", "B3LYP single point with band energies (5 atoms, 75 k-points, bands at 1 k-point): 6 s on 16 vCPUs (AMD EPYC).", "Together these used 10 vCPU-minutes."]}}